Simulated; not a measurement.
{"formula": "V4O7", "space_group": "P-1", "property": "sound speeds, the Debye temperature, and rough estimates of the thermal conductivity", "method": {"name": "Christoffel's equation for sound, starting from the crystal as relaxed in SCAN", "program": "VASP 6.6.1", "in_general": "The elastic constants, from strained cells in the ground state's own method, give the speeds and the Debye temperature. Cahill's model gives the conductivity of a glass, and Slack's formula a rough one for the crystal, with no scattering calculated and the anharmonicity guessed from Poisson's ratio. In our test on 51 measured crystals, with r²SCAN's elastic constants, Slack's was typically off by a factor of 2.6, either way. The ground state's own program gives the stresses. Our own scripts fit the elastic constants to them, and apply the published formulas.", "caveats": ["The ground state's runs didn't search the filling of the open d or f shell, so a state of lower energy, perhaps with a gap, may have been missed."]}, "structure": {"cell": {"a": 5.551, "b": 6.772, "c": 6.941, "alpha": 64.27, "beta": 70.75, "gamma": 75.42}, "sites": [["V", "2i", 0.1975, 0.0931, 0.2546], ["V", "2i", 0.1849, 0.093, 0.7574], ["V", "2i", 0.2915, 0.6281, 0.5872], ["V", "2i", 0.2673, 0.618, 0.0944], ["O", "2i", 0.0255, 0.1706, 0.0201], ["O", "2i", 0.0749, 0.3909, 0.258], ["O", "2i", 0.1756, 0.7776, 0.2993], ["O", "2i", 0.2052, 0.945, 0.5661], ["O", "2i", 0.3545, 0.3325, 0.5904], ["O", "2i", 0.4088, 0.5268, 0.8482], ["O", "2i", 0.474, 0.8946, 0.8635]], "relaxed_in": "SCAN", "starting_structure": "a measured one from the Crystallography Open Database"}, "values": {"longitudinal_sound_speed_of_a_polycrystal_in_km/s": null, "shear_sound_speed_of_a_polycrystal_in_km/s": null, "Debye_mean_of_the_sound_speeds_in_km/s": null, "highest_sound_speed_in_any_direction_in_km/s": null, "lowest_sound_speed_in_any_direction_in_km/s": null, "acoustic_impedance_of_a_polycrystal_in_MRayl": null, "Debye_temperature_from_the_elastic_constants_in_K": null, "least_lattice_thermal_conductivity_at_300_K_by_Cahill's_model_in_W/(m_K)": null, "lattice_thermal_conductivity_at_300_K_by_Slack's_formula_in_W/(m_K)": null}, "notes_on_the_results": {"notes": ["Sound, from the elastic constants by VASP's SCAN: not settled, since a strained cell's calculation failed."]}, "run_times": {"this_calculation": ["VASP, SCAN relaxation, unfinished (44 atoms, 48 k-points, spin-polarised): 20 h on 32 vCPUs (AMD EPYC).", "VASP, SCAN single point (44 atoms, 120 k-points, spin-polarised): 7.0 h on 32 vCPUs (AMD EPYC).", "The learned potential PET-OMat, finite-difference Hessian to precondition DFT's relaxation, 5 runs (22 atoms): 13 to 15 s each on 4 vCPUs (Intel Xeon), summing to 72 s.", "VASP, SCAN relaxation in a fixed cell for the elastic constants, unfinished (22 atoms, 576 k-points, spin-polarised): 5.0 h on 32 vCPUs (AMD EPYC).", "Together these used 1024 vCPU-hours."]}}